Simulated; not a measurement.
{"formula": "C20H34N4O8", "space_group": "P-1", "property": "refractive index and optical absorption", "method": {"name": "r²SCAN+rVV10 by independent particles, moved to HSE06's gap, without excitons, local fields, phonons or spin–orbit coupling", "program": "dft", "known_error": "In our tests on three crystals of molecules or rare-gas atoms the refractive index was 6 to 9% too high, partly because their relaxed cells are denser than the measured ones."}, "notes": ["Local fields, which are strong in a molecule or a molecular ion, would lower the index most along its bonds, and can halve the birefringence, though they hardly changed a carbonate's.", "The onsets rest on HSE06's gap, which is too narrow in such crystals, and leave out excitons, which lower a real edge and so take back much of that error, or reverse it. In our two tests, that gap lay 0.3 and 0.4 eV above the measured edge of absorption.", "Coordinates of k are in the reciprocal axes of the conventional cell.", "The remaining notes are on the crystal's structure and ground state.", "In a crystal of molecules, the gap in r²SCAN+rVV10 was typically 35 to 45% narrower than by G₀W₀ in our tests."], "structure": {"cell": {"a": 6.423, "b": 7.608, "c": 11.368, "alpha": 77.79, "beta": 76.87, "gamma": 79.73}, "sites": [["C", "2i", 0.044, 0.0205, 0.2764], ["C", "2i", 0.1452, 0.1938, 0.2275], ["C", "2i", 0.1737, 0.9477, 0.636], ["C", "2i", 0.2115, 0.6212, 0.7434], ["C", "2i", 0.275, 0.6848, 0.1], ["C", "2i", 0.2841, 0.1178, 0.5958], ["C", "2i", 0.3135, 0.9885, 0.9624], ["C", "2i", 0.3212, 0.7894, 0.6942], ["C", "2i", 0.392, 0.8476, 0.0485], ["C", "2i", 0.4202, 0.1388, 0.9138], ["H", "2i", 0.0204, 0.9651, 0.1997], ["H", "2i", 0.0052, 0.2824, 0.5558], ["H", "2i", 0.0445, 0.6994, 0.9065], ["H", "2i", 0.0613, 0.4579, 0.1323], ["H", "2i", 0.1598, 0.9211, 0.3209], ["H", "2i", 0.1445, 0.9145, 0.5521], ["H", "2i", 0.1837, 0.2465, 0.301], ["H", "2i", 0.1693, 0.5693, 0.6705], ["H", "2i", 0.1657, 0.9799, 0.9348], ["H", "2i", 0.2379, 0.3863, 0.5179], ["H", "2i", 0.2928, 0.1726, 0.1597], ["H", "2i", 0.3161, 0.5161, 0.7918], ["H", "2i", 0.3172, 0.6, 0.337], ["H", "2i", 0.3732, 0.8285, 0.7691], ["H", "2i", 0.3584, 0.2456, 0.8461], ["H", "2i", 0.3936, 0.703, 0.4207], ["H", "2i", 0.4671, 0.7568, 0.6277], ["O", "2i", 0.121, 0.6701, 0.0513], ["O", "2i", 0.2969, 0.6147, 0.4229], ["O", "2i", 0.3331, 0.5719, 0.1881], ["O", "2i", 0.4749, 0.1119, 0.6035], ["N", "2i", 0.007, 0.6625, 0.8316], ["N", "2i", 0.1675, 0.2707, 0.5509]], "relaxed_in": "r²SCAN+rVV10", "starting_structure": "a measured one from the Crystallography Open Database"}, "values": {"refractive_index_at_long_wavelengths": 1.65, "electronic_permittivity": 2.73, "refractive_index_at_589_nm": 1.67, "refractive_index_at_589_nm_by_polarisation": {"at 41° from c": 1.54, "at 33° from b": 1.73, "at 27° from a": 1.74}, "birefringence_at_long_wavelengths": 0.183, "birefringence_at_589_nm": 0.199, "abbe_number": 40, "onset_of_direct_absorption_at_1_per_μm_eV": 4.9, "onset_above_band_gap_eV": 0.03, "onset_of_direct_absorption_at_10_per_μm_eV": 5.37, "direct_absorption_at_589_nm_per_μm": 0, "efficiency_of_an_ideal_solar_cell_0.5_μm_thick_by_direct_absorption_percent": 0.0}, "ground_state": {"method": "r²SCAN+rVV10", "program": "dft", "energy_above_hull_meV_per_atom": 96, "magnetic_order": "none"}, "notes_on_the_results": {"notes": ["Every transition is moved up by 1.19 eV, which makes the least direct gap 4.88 eV, as in HSE06. That is also its band gap, to within 0.02 eV.", "The transition across r²SCAN+rVV10's least direct gap, at the zone-boundary point k = (0.5, 0, 0), is forbidden or nearly so: its Kane energy 2|p|²/m is under 0.01 eV. The first transition at that point whose mean Kane energy is 1 eV or more lies 0.56 eV higher.", "Some polarisation reaches 1 per μm at 4.88 eV, and at 5.55 eV all of them do, a spread of 0.67 eV. The first polarisation lies at 37° from b and the last at 42° from c, 89° apart. In between, the strongest absorption falls back to 0.94 per μm, at 5.21 eV.", "Up to 12 eV, the mean ε₂, smoothed by 0.1 eV, has peaks of 2.8 at 5.6 eV, 2.0 at 6.5 eV, 1.4 at 7.4 eV and 1.3 at 7.9 eV.", "The remaining notes are on the crystal's structure and ground state.", "Its volume ends 6% smaller than in the measured structure from which it began. The calculation leaves out thermal and zero-point expansion."]}, "run_times": {"this_property": ["HSE06 single point with band energies (66 atoms, 12 k-points, bands at 9 k-points): 36 s on 16 vCPUs (AMD EPYC).", "r²SCAN+rVV10 single point with independent-particle optics (66 atoms, 36 k-points, 232 bands, k·p interpolation between the k-points): 43 s on 16 vCPUs (AMD EPYC).", "r²SCAN+rVV10 single point with independent-particle optics (66 atoms, 36 k-points, 1 k-point for the optics, 93 empty bands): 38 s on 16 vCPUs (AMD EPYC).", "Together these used 31 vCPU-minutes."]}}